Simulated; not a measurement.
{"formula": "HfTa3C2As2", "space_group": "P3m1", "property": "relaxed structure and formation energy", "method": {"name": "r²SCAN", "program": "dft", "known_error": "On compounds other than oxides and halides in our tests, it missed measured formation enthalpies by 0.06 eV per atom and volumes by 1.6% on average. Its competing phases and elements may have used any of our builds. Put on one zero, their energies agreed within 0.13 meV per atom in nine of ten, but about one magnetic run in fifty ended in another state."}, "notes": ["A learned potential took the relaxation's first steps, and DFT finished it. No distortion of lower symmetry was looked for, except any that an order of spins or orbitals brings, so the crystal may be unstable against one.", "The values with spin–orbit coupling rest on a further run, with no atom moved. All the others leave it out.", "The hull is built from a list of measured and predicted phases of these elements, in the same method. Most of those were relaxed by a learned potential and then loosely by DFT, which in a few left the potential's cell as it was.", "In our tests the cohesive energies of 22 transition metals missed by 0.4 eV per atom on average, and a compound carries its elements' errors in proportion.", "The states at the Fermi level are averaged over about 0.1 eV.", "A label such as Ta1 counts that element's sites, in the structure's order.", "Our list of phases has no other structure of this formula, so none was compared."], "structure": {"cell": {"a": 3.349, "c": 11.956}, "sites": [["Hf", "1a", 0, 0, 0], ["Ta", "1a", 0, 0, 0.3122], ["Ta", "1b", "1/3", "2/3", 0.4985], ["Ta", "1b", "1/3", "2/3", 0.804], ["C", "1c", "2/3", "1/3", 0.4059], ["C", "1c", "2/3", "1/3", 0.8984], ["As", "1a", 0, 0, 0.6521], ["As", "1b", "1/3", "2/3", 0.1617]], "relaxed_in": "r²SCAN", "before_relaxation": {"source": "a calculated one from the Open Quantum Materials Database", "space_group": "P3m1", "cell": {"a": 3.348, "c": 12.101}, "sites": [["Hf", "1a", 0, 0, 0], ["Ta", "1a", 0, 0, 0.3126], ["Ta", "1b", "1/3", "2/3", 0.4986], ["Ta", "1b", "1/3", "2/3", 0.8052], ["C", "1c", "2/3", "1/3", 0.4059], ["C", "1c", "2/3", "1/3", 0.899], ["As", "1a", 0, 0, 0.6523], ["As", "1b", "1/3", "2/3", 0.1617]]}}, "values": {"formation_energy_eV_per_atom": -0.8, "energy_above_hull_meV_per_atom": 1, "cohesive_energy_eV_per_atom": 7.2, "band_gap_eV": 0.0, "states_at_fermi_level_per_eV_per_atom": 0.23, "unenhanced_sommerfeld_coefficient_mJ_per_K2_per_mol_of_atoms": 0.54, "density_g_per_cm3": 12.8, "volume_Å3_per_atom": 14.51, "magnetic_order": "none", "formation_energy_with_spin_orbit_eV_per_atom": -0.797, "band_gap_with_spin_orbit_eV": 0.0, "states_at_fermi_level_with_spin_orbit_per_eV_per_atom": 0.23, "dimensions_of_bonding": 3, "is_polar": true, "nearest_neighbours_Å": {"Ta–C": 2.23, "Hf–C": 2.28, "Ta–As": 2.64}, "neighbours": {"Hf": "3 C at 2.28 Å, 3 As at 2.73 Å, 4 Ta (3 at 3.04 and 1 at 3.73 Å) and 6 Hf at 3.35 Å [HfC₃As₃ octahedron, angles 76 to 94°]", "Ta1": "3 C at 2.23 Å, 3 As at 2.64 Å, 9 Ta (3 at 2.95 and 6 at 3.35 Å) and 1 Hf at 3.73 Å [TaC₃As₃ octahedron, angles 79 to 97°]", "Ta2": "3 C at 2.23 Å, 3 As at 2.67 Å and 10 Ta (3 at 2.95, 6 at 3.35 and 1 at 3.65 Å) [TaC₃As₃ octahedron, angles 78 to 97°]", "Ta3": "3 C at 2.24 Å, 3 As at 2.65 Å, 3 Hf at 3.04 Å and 7 Ta (6 at 3.35 and 1 at 3.65 Å) [TaC₃As₃ octahedron, angles 78 to 97°]", "C1": "6 Ta at 2.23 Å", "C2": "3 Ta at 2.24 Å and 3 Hf at 2.28 Å", "As1": "6 Ta (3 at 2.65 and 3 at 2.67 Å)", "As2": "3 Ta at 2.64 Å and 3 Hf at 2.73 Å"}, "lowest_mixture_of_other_formulas": [{"formula": "Hf2Ta4C3As3", "space_group": "C2/c", "share_of_atoms": 0.75, "formation_energy_eV_per_atom": -0.846, "structure_is_from": "OQMD"}, {"formula": "Ta2CAs", "space_group": "P6_3/mmc", "share_of_atoms": 0.25, "formation_energy_eV_per_atom": -0.667, "structure_is_by_analogy": true}], "energy_above_that_mixture_meV_per_atom": 1}, "notes_on_the_results": {"notes": ["Through its 3 C and 3 As, Hf shares a face with 1 Ta, edges with 6 Hf and 3 Ta, and corners with 9 Ta. Through its 3 C and 3 As, Ta1 shares a face with 1 Hf, edges with 9 Ta, and corners with 6 Hf and 3 Ta (Ta–C–Ta 180°). Through its 3 C and 3 As, Ta2 shares a face with 1 Ta, edges with 9 Ta, and corners with 9 Ta (Ta–C/As–Ta 137 to 180°). Through its 3 C and 3 As, Ta3 shares a face with 1 Ta, edges with 3 Hf and 6 Ta, and corners with 3 Hf and 6 Ta (Ta–As–Ta 137°).", "The formation energy is relative to hcp Hf, bcc Ta, graphite and black As (not its usual form).", "The relaxed crystal is itself among the listed phases, one from OQMD.", "No lower state came from starting with parallel spins."]}, "run_times": {"relaxation_and_ground_state": ["The learned potential PET-MAD, first guess at the structure, which DFT may not use (8 atoms): 11 s on 4 vCPUs (AMD EPYC).", "r²SCAN single point, 5 runs (8 atoms): from 9 s (324 k-points, light settings) to 24 s (972 k-points) on 4 vCPUs (AMD EPYC), summing to 65 s.", "r²SCAN relaxation (8 atoms, 363 k-points, 5 steps): 21 s on 4 vCPUs (AMD EPYC).", "r²SCAN relaxation (8 atoms, 972 k-points, 4 steps): 16 s on 16 vCPUs (AMD EPYC).", "r²SCAN single point with band energies (8 atoms, 576 k-points, bands at 230 k-points): 10 s on 16 vCPUs (AMD EPYC).", "r²SCAN single point with density of states (8 atoms, 225 k-points, 1,800-point k-mesh for the density of states): 15 s on 4 vCPUs (AMD EPYC).", "r²SCAN+SOC single point with density of states (8 atoms, 225 k-points, 1,800-point k-mesh for the density of states): 22 s on 16 vCPUs (AMD EPYC).", "Together these used 20 vCPU-minutes."]}}